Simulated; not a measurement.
{"subject": "Diffusion of Cu along the Σ5 (001) twist boundary of Mo (bcc)", "series": ["Solutes and the host's own atoms diffusing along the Σ5 (001) twist boundary of Mo (bcc), in which the moving element changes", "Diffusion of Cu along grain boundaries of Mo (bcc), in which the boundary changes", "Diffusion of Cu along the Σ5 (001) twist boundary of metals, in which the host changes"], "method": "Plane-wave PAW r²SCAN, at a cutoff of 450 eV, with no spin–orbit coupling, zero-point energy, tunnelling or entropy. The periodic cell has 164 sites and one defect, 10.0 Å from its images. Its size is fixed, as are the atoms at its second boundary, 13.1 Å away. The perfect crystal's cell has 128 sites, and meshes that are about as dense. A learned potential proposed the defect's forms and the hops between them, some of several atoms at once, within about 4.5 Å of the boundary. An optimiser of ours then relaxed on r²SCAN's forces the forms that might be lowest, and the forms and saddles of the lowest routes, aiming at 0.03 eV/Å, on 4 k-points and with a Gaussian smearing of 0.25 eV. Those runs had no spin. It passed by those of the host's hops that the potential, corrected by the case's DFT results, put about 0.3 eV or more under their route's top. Hops in which atoms pass from site to site in a ring round the cell were left out. Each relaxed hop was traced from end to end, in steps that move no atom by more than about 1 Å, so a short one may have no points but its ends and its top. No frequencies were calculated. Each energy is a single point on 22 k-points, with a search for lower electronic states, extrapolated from a smearing of 0.15 eV. There the program solves a few k-points and interpolates to the rest, and the search's trials take a coarser mesh. The other methods are such single points on r²SCAN's deciding structures, on 22 k-points, scaled to their own volume of Mo: PBEsol (360 eV, lengths × 0.9932) and RPBE (360 eV, lengths × 1.008). Lengths, charges and moments are r²SCAN's. A route is a chain of hops that carries Cu on without end, at least partly along the named direction, and its migration barrier is its highest point over that defect's lowest form. A guest and its vacancy or extra atom travel together, within about half the cell's width, so routes on which they part are left out. Each activation energy counts from the lowest state in its own cell, so where the boundary binds the mover it can have a higher one than the crystal and still carry more. An activation energy adds the cost of forming that defect from the lowest state of Cu in the same cell, with the host's atoms taken from or given to the perfect crystal.", "known_errors": "In random cases without a gap, a second search, twice as hard and on another potential, changed the easiest direction's value by 0.03 eV on average (2% of the mean value), and by over 0.1 eV in 4 of 32, and the other direction's by 0.02 eV on average (1% of the mean value), and by over 0.1 eV in 3 of 32. In tests, mostly of metals' grain boundaries, a new search in a cell of about twice the area changed the easiest direction's value by 0.15 eV on average (8% of the mean value), and by over 0.1 eV in 7 of 12, and the other direction's by 0.13 eV on average (6% of the mean value), and by over 0.1 eV in 3 of 11. One ordered boundary or interface at 0 K isn't a real one, which is more disordered and has many routes.", "lab_check": "This sort missed its lab check, of activation energies in metals. Differences between guests in one metal were off by 0.41 eV, or 148% of their measured size. Differences between metals' self-diffusion were off by 0.50 eV, or 54% of their measured size. Most guests' measurements are of the triple product, which includes segregation, and were compared with the route's top over the guest in the perfect crystal. The median of three of our higher-energy boundaries stood for a polycrystal. Each was taken in its easiest direction, though a real polycrystal needs the harder ones too.", "clean_boundary": {"method": "r²SCAN", "crystal": "bcc", "sigma": 5, "disorientation_deg": 36.87, "energy_J_m2": 2.285, "excess_volume_A": 0.18, "work_of_separation_J_m2": 4.71, "roomiest_hole_radius_A": 2.09, "roomiest_hole_radius_in_the_bulk_A": 1.76, "repeat_in_coincidence_cells": 1, "found_by": "A search of 1,030 trials on interatomic potentials, ranked by the learned PET-MAD, varied the grains' slide, the boundary's number of atoms and its repeat, at the crystal's composition. r²SCAN relaxed the lowest candidates, and this is the lowest of those that ended soundly, or the simplest that ties with it. Another form lies within 3% of its energy."}, "in_the_perfect_crystal": [{"defect": "Cu on a site", "searched": {"PET-MAD": {"starts": 5, "forms": 1}, "r²SCAN": {"forms": 1}}, "forms": [{"form": "A", "Cu": {"neighbours_A": {"Mo": [2.74, 2.74, 2.75, 2.75, 2.75, 2.75, 2.75, 2.75, 3.1, 3.1, 3.1, 3.1, 3.1, 3.1]}, "next_atom_beyond_those_A": 4.45, "Voronoi_volume_A3": 15.7, "from_the_nearest_Mo_site_A": 0.0, "Bader_charge_e": -0.36}, "over_the_lowest_form_eV": {"r²SCAN": 0.0}}], "lowest_form_over_the_lowest_state_of_Cu_here_eV": {"r²SCAN": 0.0, "PBEsol": 0.0, "RPBE": 0.0}}, {"defect": "Cu in place of Mo, with one Mo vacancy", "searched": {"PET-MAD": {"starts": 25, "forms": 7, "paths": 16}, "r²SCAN": {"forms": 2, "paths": 2, "further_tops_looked_at": 1}}, "forms": [{"form": "A", "Cu": {"neighbours_A": {"Mo": [2.71, 2.71, 2.71, 2.76, 2.76, 2.76, 2.85, 3.02, 3.02, 3.02, 3.17, 3.17, 3.17]}, "next_atom_beyond_those_A": 4.34, "Voronoi_volume_A3": 17.2, "from_the_nearest_Mo_site_A": 0.11, "Bader_charge_e": -0.36}, "emptiest_Mo_site_before_it_was_emptied": {"neighbours_A": {"Mo": [2.73, 2.73, 2.73, 2.73, 2.73, 2.73, 2.73, 2.73, 3.15, 3.15, 3.15, 3.15, 3.15, 3.15]}, "next_atom_beyond_those_A": 4.46, "Voronoi_volume_A3": 15.6}, "nearest_atom_to_that_site_now_A": 2.61, "Cu_to_that_A": 2.61, "over_the_lowest_form_eV": {"r²SCAN": 0.0}}, {"form": "B", "Cu": {"neighbours_A": {"Mo": [2.73, 2.73, 2.73, 2.73, 2.74, 2.74, 2.74, 2.75, 3.09, 3.09, 3.09, 3.09, 3.11]}, "next_atom_beyond_those_A": 4.43, "Voronoi_volume_A3": 15.9, "from_the_nearest_Mo_site_A": 0.0, "Bader_charge_e": -0.45}, "emptiest_Mo_site_before_it_was_emptied": {"neighbours_A": {"Mo": [2.73, 2.73, 2.73, 2.73, 2.73, 2.73, 2.73, 2.73, 3.15, 3.15, 3.15, 3.15, 3.15, 3.15]}, "next_atom_beyond_those_A": 4.46, "Voronoi_volume_A3": 15.6}, "nearest_atom_to_that_site_now_A": 2.71, "Cu_to_that_A": 3.15, "over_the_lowest_form_eV": {"r²SCAN": 0.34}}], "lowest_form_over_the_lowest_state_of_Cu_here_eV": {"r²SCAN": 2.88, "PBEsol": 2.83, "RPBE": 2.59}, "main_hops": [{"hop": 1, "between_forms": ["A", "A"], "atoms_that_move_A": [["Cu", 2.5]], "Cu_at_the_top": {"neighbours_A": {"Mo": [2.63, 2.63, 2.63, 2.63, 2.63, 2.63]}, "next_atom_beyond_those_A": 3.38, "Voronoi_volume_A3": 19.0, "Bader_charge_e": -0.28}, "top_over_its_two_ends_eV": {"r²SCAN": [0.58, 0.58]}, "top_over_the_lowest_form_eV": {"r²SCAN": 0.58}}, {"hop": 2, "between_forms": ["A", "B"], "atoms_that_move_A": [["Mo", 2.65]], "Mo_at_the_top": {"neighbours_A": {"Mo": [2.6, 2.61, 2.71, 2.71, 2.71], "Cu": [2.65]}, "next_atom_beyond_those_A": 3.18, "Voronoi_volume_A3": 19.1, "Bader_charge_e": 0.17}, "top_over_its_two_ends_eV": {"r²SCAN": [1.35, 1.01]}, "top_over_the_lowest_form_eV": {"r²SCAN": 1.35}}], "lowest_route_in_any_direction": {"hops_in_a_repeat": 5, "repeat_A": 2.74, "highest_hop": 2, "migration_barrier_eV": {"r²SCAN": 1.35, "PBEsol": 1.23, "RPBE": 1.21}}}, {"defect": "Cu as an interstitial, or on a site beside an interstitial Mo atom", "searched": {"PET-MAD": {"starts": 68, "forms": 6, "paths": 140}, "r²SCAN": {"forms": 2, "paths": 15, "further_tops_looked_at": 6}}, "forms": [{"form": "A", "Cu": {"neighbours_A": {"Mo": [2.21, 2.22, 2.22, 2.22, 2.8, 2.82, 2.82, 2.83]}, "next_atom_beyond_those_A": 3.63, "Voronoi_volume_A3": 12.6, "from_the_nearest_Mo_site_A": 1.75, "Bader_charge_e": -0.69}, "over_the_lowest_form_eV": {"r²SCAN": 0.0}}], "lowest_form_over_the_lowest_state_of_Cu_here_eV": {"r²SCAN": 5.48, "PBEsol": 5.53, "RPBE": 5.32}, "main_hops": [{"hop": 1, "between_forms": ["A", "A"], "atoms_that_move_A": [["Cu", 4.04]], "Cu_at_the_top": {"neighbours_A": {"Mo": [2.17, 2.19, 2.23, 2.43, 2.43, 2.74]}, "next_atom_beyond_those_A": 3.13, "Voronoi_volume_A3": 12.7, "Bader_charge_e": -0.72}, "top_over_its_two_ends_eV": {"r²SCAN": [0.13, 0.13]}, "top_over_the_lowest_form_eV": {"r²SCAN": 0.13}}], "lowest_route_in_any_direction": {"hops_in_a_repeat": 2, "repeat_A": 6.3, "highest_hop": 1, "migration_barrier_eV": {"r²SCAN": 0.13, "PBEsol": 0.13, "RPBE": 0.13}}}], "at_the_boundary": [{"defect": "Cu on a site", "searched": {"PET-OMAD": {"starts": 30, "forms": 14}, "r²SCAN": {"forms": 5}}, "forms": [{"form": "A", "Cu": {"height_A": 0.51, "neighbours_A": {"Mo": [2.54, 2.54, 2.62, 2.63, 2.63, 2.76, 2.79, 2.83, 2.86, 2.86]}, "next_atom_beyond_those_A": 3.38, "Voronoi_volume_A3": 15.1, "from_the_nearest_Mo_site_A": 0.18, "Bader_charge_e": -0.55}, "over_the_lowest_form_eV": {"r²SCAN": 0.0}}, {"form": "B", "Cu": {"height_A": 2.01, "neighbours_A": {"Mo": [2.52, 2.59, 2.64, 2.68, 2.73, 2.85, 2.93, 2.95, 2.96, 3.01, 3.04, 3.12]}, "next_atom_beyond_those_A": 3.64, "Voronoi_volume_A3": 15.9, "from_the_nearest_Mo_site_A": 0.12, "Bader_charge_e": -0.48}, "over_the_lowest_form_eV": {"r²SCAN": 0.06}}, {"form": "C", "Cu": {"height_A": 2.01, "neighbours_A": {"Mo": [2.52, 2.59, 2.63, 2.68, 2.72, 2.85, 2.91, 2.93, 2.95, 3.01, 3.03, 3.13]}, "next_atom_beyond_those_A": 3.67, "Voronoi_volume_A3": 15.9, "from_the_nearest_Mo_site_A": 0.13, "Bader_charge_e": -0.49}, "over_the_lowest_form_eV": {"r²SCAN": 0.06}}], "lowest_form_over_the_lowest_state_of_Cu_here_eV": {"r²SCAN": 0.0, "PBEsol": 0.0, "RPBE": 0.0}}, {"defect": "Cu in place of Mo, with one Mo vacancy", "searched": {"PET-OMAD": {"starts": 292, "forms": 306, "paths": 450}, "r²SCAN": {"forms": 29, "paths": 16, "further_tops_looked_at": 31}}, "forms": [{"form": "A", "Cu": {"height_A": 0.49, "neighbours_A": {"Mo": [2.48, 2.52, 2.57, 2.61, 2.61, 2.74, 2.85, 2.86, 3.0, 3.04]}, "next_atom_beyond_those_A": 3.38, "Voronoi_volume_A3": 15.3, "from_the_nearest_Mo_site_A": 0.23, "Bader_charge_e": -0.58}, "emptiest_Mo_site_before_it_was_emptied": {"height_A": 0.39, "neighbours_A": {"Mo": [2.51, 2.57, 2.65, 2.66, 2.74, 2.78, 2.9, 2.93, 3.02, 3.02, 3.22, 3.24]}, "next_atom_beyond_those_A": 4.04, "Voronoi_volume_A3": 15.8}, "nearest_atom_to_that_site_now_A": 1.57, "Cu_to_that_A": 4.63, "host_atoms_well_off_their_sites": 1, "over_the_lowest_form_eV": {"r²SCAN": 0.0}}, {"form": "B", "Cu": {"height_A": 0.45, "neighbours_A": {"Mo": [2.47, 2.55, 2.62, 2.65, 2.74, 2.82, 2.89, 2.91, 2.92, 2.96, 3.1]}, "next_atom_beyond_those_A": 3.47, "Voronoi_volume_A3": 15.7, "from_the_nearest_Mo_site_A": 0.23, "Bader_charge_e": -0.53}, "emptiest_Mo_site_before_it_was_emptied": {"height_A": 1.95, "neighbours_A": {"Mo": [2.66, 2.66, 2.67, 2.67, 2.68, 2.68, 2.78, 2.78, 3.05, 3.07, 3.08, 3.26, 3.26]}, "next_atom_beyond_those_A": 4.14, "Voronoi_volume_A3": 15.3}, "nearest_atom_to_that_site_now_A": 1.59, "Cu_to_that_A": 5.33, "host_atoms_well_off_their_sites": 4, "over_the_lowest_form_eV": {"r²SCAN": 0.02}}, {"form": "C", "Cu": {"height_A": 2.02, "neighbours_A": {"Mo": [2.45, 2.55, 2.63, 2.64, 2.7, 2.88, 2.89, 2.9, 2.93, 3.13, 3.19]}, "next_atom_beyond_those_A": 3.51, "Voronoi_volume_A3": 16.0, "from_the_nearest_Mo_site_A": 0.11, "Bader_charge_e": -0.55}, "emptiest_Mo_site_before_it_was_emptied": {"height_A": 0.39, "neighbours_A": {"Mo": [2.52, 2.56, 2.65, 2.67, 2.74, 2.78, 2.9, 2.93, 3.02, 3.02, 3.23, 3.24]}, "next_atom_beyond_those_A": 4.04, "Voronoi_volume_A3": 15.8}, "nearest_atom_to_that_site_now_A": 1.57, "Cu_to_that_A": 5.05, "host_atoms_well_off_their_sites": 1, "over_the_lowest_form_eV": {"r²SCAN": 0.04}}, {"form": "D", "Cu": {"height_A": 0.49, "neighbours_A": {"Mo": [2.46, 2.59, 2.59, 2.65, 2.67, 2.79, 2.83, 2.85, 2.94, 3.06]}, "next_atom_beyond_those_A": 3.42, "Voronoi_volume_A3": 15.7, "from_the_nearest_Mo_site_A": 0.2, "Bader_charge_e": -0.54}, "emptiest_Mo_site_before_it_was_emptied": {"height_A": 0.39, "neighbours_A": {"Mo": [2.51, 2.57, 2.65, 2.66, 2.74, 2.78, 2.9, 2.93, 3.02, 3.02, 3.22, 3.24]}, "next_atom_beyond_those_A": 4.04, "Voronoi_volume_A3": 15.8}, "nearest_atom_to_that_site_now_A": 1.73, "Cu_to_that_A": 4.43, "host_atoms_well_off_their_sites": 1, "over_the_lowest_form_eV": {"r²SCAN": 0.12}}, {"form": "E", "Cu": {"height_A": 0.54, "neighbours_A": {"Mo": [2.52, 2.52, 2.57, 2.6, 2.64, 2.72, 2.73, 2.8, 2.8, 2.82]}, "next_atom_beyond_those_A": 3.41, "Voronoi_volume_A3": 14.6, "from_the_nearest_Mo_site_A": 0.21, "Bader_charge_e": -0.55}, "emptiest_Mo_site_before_it_was_emptied": {"height_A": 0.39, "neighbours_A": {"Mo": [2.52, 2.56, 2.65, 2.67, 2.74, 2.78, 2.9, 2.93, 3.02, 3.02, 3.23, 3.24]}, "next_atom_beyond_those_A": 4.04, "Voronoi_volume_A3": 15.8}, "nearest_atom_to_that_site_now_A": 2.11, "Cu_to_that_A": 4.58, "over_the_lowest_form_eV": {"r²SCAN": 0.24}}, {"form": "F", "Cu": {"height_A": 0.58, "neighbours_A": {"Mo": [2.51, 2.53, 2.56, 2.63, 2.67, 2.68, 2.74, 2.78, 2.82, 2.86]}, "next_atom_beyond_those_A": 3.38, "Voronoi_volume_A3": 14.6, "from_the_nearest_Mo_site_A": 0.34, "Bader_charge_e": -0.63}, "emptiest_Mo_site_before_it_was_emptied": {"height_A": 0.39, "neighbours_A": {"Mo": [2.52, 2.56, 2.65, 2.67, 2.74, 2.78, 2.9, 2.93, 3.02, 3.02, 3.23, 3.24]}, "next_atom_beyond_those_A": 4.04, "Voronoi_volume_A3": 15.8}, "nearest_atom_to_that_site_now_A": 2.13, "Cu_to_that_A": 2.98, "host_atoms_well_off_their_sites": 1, "over_the_lowest_form_eV": {"r²SCAN": 0.77}}], "lowest_form_over_the_lowest_state_of_Cu_here_eV": {"r²SCAN": 1.2, "PBEsol": 1.35, "RPBE": 1.2}, "main_hops": [{"hop": 1, "between_forms": ["one that isn't listed", "one that isn't listed"], "atoms_that_move_A": [["Cu", 2.5], ["Mo", 1.58], ["Mo", 1.58]], "Cu_at_the_top": {"height_A": 0.0, "neighbours_A": {"Mo": [2.4, 2.41, 2.56, 2.57, 2.65, 2.73, 2.73]}, "next_atom_beyond_those_A": 3.24, "Voronoi_volume_A3": 15.7, "Bader_charge_e": -0.47}, "top_over_the_lowest_form_eV": {"r²SCAN": 1.21}}, {"hop": 2, "between_forms": ["A", "one that isn't listed"], "atoms_that_move_A": [["Mo", 2.22], ["Mo", 1.42], ["Mo", 1.19]], "Mo_at_the_top": {"height_A": 0.02, "neighbours_A": {"Mo": [2.41, 2.5, 2.56, 2.73, 2.89]}, "next_atom_beyond_those_A": 3.11, "Voronoi_volume_A3": 17.7, "Bader_charge_e": -0.05}, "top_over_the_lowest_form_eV": {"r²SCAN": 1.23}}, {"hop": 3, "between_forms": ["D", "D"], "atoms_that_move_A": [["Cu", 2.51], ["Mo", 1.58], ["Mo", 1.58]], "Cu_at_the_top": {"height_A": 0.0, "neighbours_A": {"Mo": [2.4, 2.4, 2.56, 2.56, 2.65, 2.73, 2.74]}, "next_atom_beyond_those_A": 3.24, "Voronoi_volume_A3": 15.7, "Bader_charge_e": -0.47}, "top_over_its_two_ends_eV": {"r²SCAN": [1.12, 1.12]}, "top_over_the_lowest_form_eV": {"r²SCAN": 1.24}}, {"hop": 4, "between_forms": ["F", "E"], "atoms_that_move_A": [["Mo", 2.24], ["Mo", 1.26]], "Mo_at_the_top": {"height_A": 0.01, "neighbours_A": {"Mo": [2.41, 2.5, 2.57, 2.73, 2.88]}, "next_atom_beyond_those_A": 3.12, "Voronoi_volume_A3": 17.7, "Bader_charge_e": -0.05}, "top_over_its_two_ends_eV": {"r²SCAN": [0.48, 1.01]}, "top_over_the_lowest_form_eV": {"r²SCAN": 1.25}}], "lowest_route_along_[310]": {"hops_in_a_repeat": 52, "repeat_A": {"[310]": 4.98, "[-130]": 4.98}, "highest_hop": 4, "migration_barrier_eV": {"r²SCAN": 1.25, "PBEsol": 1.27, "RPBE": 1.2}}, "lowest_route_along_[-130]": {"hops_in_a_repeat": 52, "repeat_A": {"[310]": 4.98, "[-130]": 4.98}, "highest_hop": 4, "migration_barrier_eV": {"r²SCAN": 1.25, "PBEsol": 1.27, "RPBE": 1.2}}}, {"defect": "Cu as an interstitial, or on a site beside an interstitial Mo atom", "searched": {"PET-OMAD": {"starts": 263, "forms": 54, "paths": 418}, "r²SCAN": {"forms": 6, "paths": 2, "further_tops_looked_at": 1}}, "forms": [{"form": "A", "Cu": {"height_A": 2.27, "neighbours_A": {"Mo": [2.35, 2.42, 2.44, 2.67, 2.69, 2.76, 2.77, 2.79, 2.8, 2.81]}, "next_atom_beyond_those_A": 3.13, "Voronoi_volume_A3": 13.7, "from_the_nearest_Mo_site_A": 0.64, "Bader_charge_e": -0.64}, "Mo_atom_farthest_off_a_site": {"height_A": 0.93, "neighbours_A": {"Cu": [2.35], "Mo": [2.37, 2.48, 2.56, 2.69, 2.76, 2.8, 2.93]}, "next_atom_beyond_those_A": 3.05, "Voronoi_volume_A3": 14.4, "from_the_nearest_Mo_site_A": 1.71}, "Cu_to_that_A": 2.35, "host_atoms_well_off_their_sites": 1, "over_the_lowest_form_eV": {"r²SCAN": 0.0}}, {"form": "B", "Cu": {"height_A": 2.27, "neighbours_A": {"Mo": [2.35, 2.42, 2.45, 2.67, 2.69, 2.75, 2.78, 2.79, 2.81, 2.81]}, "next_atom_beyond_those_A": 3.13, "Voronoi_volume_A3": 13.7, "from_the_nearest_Mo_site_A": 0.64, "Bader_charge_e": -0.64}, "Mo_atom_farthest_off_a_site": {"height_A": 0.92, "neighbours_A": {"Cu": [2.35], "Mo": [2.37, 2.48, 2.56, 2.69, 2.76, 2.8, 2.92]}, "next_atom_beyond_those_A": 3.05, "Voronoi_volume_A3": 14.4, "from_the_nearest_Mo_site_A": 1.71}, "Cu_to_that_A": 2.35, "host_atoms_well_off_their_sites": 1, "over_the_lowest_form_eV": {"r²SCAN": 0.02}}, {"form": "C", "Cu": {"height_A": 0.9, "neighbours_A": {"Mo": [2.29, 2.37, 2.37, 2.58, 2.58, 2.61, 2.67, 2.88, 2.9]}, "next_atom_beyond_those_A": 3.28, "Voronoi_volume_A3": 13.4, "from_the_nearest_Mo_site_A": 1.77, "Bader_charge_e": -0.67}, "over_the_lowest_form_eV": {"r²SCAN": 0.56}}], "lowest_form_over_the_lowest_state_of_Cu_here_eV": {"r²SCAN": 0.96, "PBEsol": 0.96, "RPBE": 0.92}, "main_hops": [{"hop": 1, "between_forms": ["one that isn't listed", "one that isn't listed"], "atoms_that_move_A": [["Cu", 3.19]], "Cu_at_the_top": {"height_A": 0.0, "neighbours_A": {"Mo": [2.29, 2.29, 2.5, 2.5, 2.51, 2.53, 2.53]}, "next_atom_beyond_those_A": 3.43, "Voronoi_volume_A3": 14.0, "Bader_charge_e": -0.68}, "top_over_the_lowest_form_eV": {"r²SCAN": 1.63}}, {"hop": 2, "between_forms": ["C", "C"], "atoms_that_move_A": [["Cu", 3.21]], "Cu_at_the_top": {"height_A": 0.0, "neighbours_A": {"Mo": [2.28, 2.29, 2.5, 2.5, 2.51, 2.53, 2.54]}, "next_atom_beyond_those_A": 3.43, "Voronoi_volume_A3": 14.0, "Bader_charge_e": -0.68}, "top_over_its_two_ends_eV": {"r²SCAN": [1.12, 1.12]}, "top_over_the_lowest_form_eV": {"r²SCAN": 1.67}}], "lowest_route_along_[310]": {"hops_in_a_repeat": 6, "repeat_A": {"[310]": 4.98, "[-130]": 4.98}, "highest_hop": 2, "migration_barrier_eV": {"r²SCAN": 1.67, "PBEsol": 1.68, "RPBE": 1.58}}, "lowest_route_along_[-130]": {"hops_in_a_repeat": 6, "repeat_A": {"[310]": 4.98, "[-130]": 4.98}, "highest_hop": 2, "migration_barrier_eV": {"r²SCAN": 1.67, "PBEsol": 1.68, "RPBE": 1.58}}}], "result": {"in the perfect crystal": {"carried_in_r²SCAN_by": "Cu in place of Mo, with one Mo vacancy", "activation_energy_eV": {"r²SCAN": 4.23, "PBEsol": 4.05, "RPBE": 3.81}}, "along [310]": {"carried_in_r²SCAN_by": "Cu in place of Mo, with one Mo vacancy", "activation_energy_eV": {"r²SCAN": 2.45, "PBEsol": 2.62, "RPBE": 2.4}}, "along [-130]": {"carried_in_r²SCAN_by": "Cu in place of Mo, with one Mo vacancy", "activation_energy_eV": {"r²SCAN": 2.45, "PBEsol": 2.62, "RPBE": 2.4}}, "segregation_energy_eV_negative_if_bound": {"r²SCAN": -0.88, "PBEsol": -0.8, "RPBE": -0.73}, "easiest_top_over_the_lowest_state_in_the_perfect_crystal_eV": {"r²SCAN": 1.57, "PBEsol": 1.82, "RPBE": 1.67}, "easiest_direction_less_the_perfect_crystal_eV": {"r²SCAN": -1.78, "PBEsol": -1.43, "RPBE": -1.4}, "agreement": "The methods agree on the sign. In r²SCAN, PBEsol and RPBE the activation energy is lower along the boundary. They span 0.38 eV, or 21% of the largest.", "with_the_segregation_energy_counted": {"about": "That difference plus the segregation energy is the change in the activation energy of the flux of Cu, while it's dilute and in equilibrium with the perfect crystal. A strongly bound one soon fills its sites, and then gains less.", "easiest_direction_less_the_perfect_crystal_eV": {"r²SCAN": -2.67, "PBEsol": -2.24, "RPBE": -2.14}, "agreement": "The methods agree on the sign. In r²SCAN, PBEsol and RPBE that flux has a lower activation energy along the boundary. They span 0.53 eV, or 20% of the largest."}, "log10_rates": {"about": "The common logarithm of (kT/h) exp(−E/kT), per second, with that activation energy as E. The prefactor is assumed, and entropies and correlation are left out, so it may be off by a few powers of ten.", "at_100_C": {"easiest direction": {"r²SCAN": -20.2, "PBEsol": -22.5, "RPBE": -19.5, "spread": 3.0}, "perfect crystal": {"r²SCAN": -44.2, "PBEsol": -41.8, "RPBE": -38.6, "spread": 5.6}}, "at_400_C": {"easiest direction": {"r²SCAN": -5.2, "PBEsol": -6.5, "RPBE": -4.8, "spread": 1.7}, "perfect crystal": {"r²SCAN": -18.5, "PBEsol": -17.2, "RPBE": -15.4, "spread": 3.1}}}}, "structures": {"of": "Cu in place of Mo, with one Mo vacancy, at the boundary, relaxed in r²SCAN", "cell_A": [[9.9636, 0.0, 0.0], [0.0, 9.9636, 0.0], [-1.9842, 1.9842, 26.1971]], "boundary_at_z_A": 13.1, "symbols": "Mo Mo Mo Mo Mo Mo Mo Mo Mo Mo Mo Mo Mo Mo Mo Mo Mo Mo Mo Mo Mo Mo Mo Mo Mo Mo Mo Mo Mo Mo Mo Mo Mo Mo Mo Mo Mo Mo Mo Mo Mo Mo Mo Mo Mo Mo Mo Mo Mo Mo Mo Mo Mo Mo Mo Mo Mo Mo Mo Mo Mo Mo Mo Mo Mo Mo Mo Mo Mo Mo Mo Mo Mo Mo Mo Mo Mo Mo Mo Mo Mo Mo Mo Mo Mo Mo Mo Mo Mo Mo Mo Mo Mo Mo Mo Mo Mo Mo Mo Mo Mo Mo Mo Mo Mo Mo Mo Mo Mo Mo Mo Mo Mo Mo Mo Mo Mo Mo Mo Mo Mo Mo Mo Mo Mo Mo Mo Mo Mo Mo Mo Mo Mo Mo Mo Mo Mo Mo Mo Mo Mo Mo Mo Mo Mo Mo Mo Mo Mo Mo Mo Mo Mo Mo Mo Mo Mo Mo Mo Mo Mo Mo Cu", "lowest_form_A": [[8.54, 0.08, 0.0], [5.4, 1.92, 0.0], [1.43, -0.25, 0.39], [2.55, 2.24, 0.39], [3.64, 0.35, 1.73], [5.33, -3.34, 1.73], [6.58, -0.43, 1.92], [7.37, 2.43, 1.92], [4.48, 3.49, 1.95], [4.99, 2.98, 24.25], [3.92, 5.87, 24.27], [6.05, 0.1, 24.27], [3.14, -1.15, 24.47], [1.84, 2.14, 24.47], [3.74, 1.05, 25.81], [1.25, -0.07, 25.81], [13.52, 5.06, 0.0], [10.38, 6.9, 0.0], [6.41, 4.73, 0.39], [7.53, 7.23, 0.39], [8.62, 5.33, 1.73], [10.31, 1.65, 1.73], [11.56, 4.55, 1.92], [12.35, 7.41, 1.92], [9.46, 8.47, 1.95], [9.97, 7.96, 24.25], [8.91, 10.85, 24.27], [11.03, 5.08, 24.27], [8.13, 3.83, 24.47], [6.83, 7.12, 24.47], [8.72, 6.03, 25.81], [6.23, 4.91, 25.81], [1.49, -0.46, 3.4], [2.48, 2.45, 3.41], [4.47, -1.5, 3.43], [5.45, 1.49, 3.42], [8.48, 0.49, 3.43], [5.46, -3.49, 4.97], [3.48, 0.48, 4.97], [7.46, 2.48, 5.0], [6.47, -0.51, 5.01], [4.47, 3.48, 5.02], [1.48, -0.51, 6.56], [4.47, -1.51, 6.58], [2.48, 2.47, 6.58], [5.46, 1.48, 6.58], [8.46, 0.48, 6.57], [0.48, 1.48, 8.14], [3.47, 0.48, 8.14], [2.47, -2.51, 8.18], [6.44, -0.51, 8.19], [4.47, 3.46, 8.19], [1.46, -0.53, 9.72], [4.46, -1.55, 9.76], [5.46, 1.48, 9.74], [2.47, 2.48, 9.75], [8.44, 0.46, 9.71], [0.46, 1.45, 11.28], [2.47, -2.54, 11.36], [3.38, 0.4, 11.21], [4.55, 3.36, 11.42], [6.36, -0.43, 11.4], [3.35, 5.2, 12.85], [1.52, -0.36, 12.98], [4.5, -1.94, 13.09], [4.23, 0.94, 13.5], [6.15, -0.16, 14.79], [4.84, 3.17, 14.82], [1.99, 1.95, 14.98], [-0.87, 1.15, 14.98], [2.99, -1.04, 14.98], [6.97, 2.01, 16.44], [4.02, 1.01, 16.47], [2.99, 4.0, 16.44], [5.01, -1.96, 16.49], [1.04, 0.01, 16.45], [4.99, 3.01, 18.01], [6.01, 0.01, 18.0], [-0.97, 1.01, 18.04], [2.01, 2.0, 18.06], [3.0, -0.98, 18.07], [6.99, 2.0, 19.6], [3.01, 3.99, 19.61], [4.0, 1.0, 19.62], [5.0, -1.98, 19.63], [1.01, 0.01, 19.62], [5.0, 2.99, 21.18], [5.99, 0.01, 21.18], [4.0, 5.98, 21.2], [2.0, 2.0, 21.23], [3.01, -1.0, 21.24], [6.98, 2.01, 22.76], [3.0, 3.96, 22.77], [0.01, 2.99, 22.77], [3.96, 0.99, 22.78], [1.04, 0.0, 22.79], [6.47, 4.51, 3.41], [7.46, 7.43, 3.41], [9.46, 3.48, 3.42], [10.43, 6.47, 3.42], [13.46, 5.47, 3.43], [10.45, 1.5, 4.96], [8.46, 5.46, 4.97], [12.44, 7.46, 5.01], [11.45, 4.47, 5.0], [9.45, 8.46, 5.01], [6.46, 4.47, 6.58], [9.45, 3.47, 6.56], [7.45, 7.46, 6.57], [10.44, 6.46, 6.57], [13.43, 5.46, 6.58], [5.45, 6.45, 8.14], [8.45, 5.46, 8.16], [7.45, 2.48, 8.14], [11.44, 4.46, 8.16], [9.44, 8.45, 8.15], [6.44, 4.49, 9.75], [9.46, 3.48, 9.72], [10.44, 6.46, 9.7], [7.45, 7.47, 9.72], [13.42, 5.43, 9.75], [5.43, 6.43, 11.25], [7.53, 2.55, 11.19], [8.43, 5.45, 11.34], [9.49, 8.41, 11.29], [11.38, 4.48, 11.31], [7.52, 7.61, 12.8], [8.47, 10.26, 12.75], [6.43, 4.83, 13.06], [9.47, 3.32, 12.98], [10.42, 6.45, 12.82], [8.04, 4.1, 14.98], [11.08, 4.99, 14.77], [9.91, 8.02, 14.78], [6.94, 6.87, 15.01], [4.05, 6.12, 14.99], [6.72, 2.08, 13.52], [11.95, 6.99, 16.48], [9.02, 6.01, 16.47], [8.02, 8.99, 16.43], [10.0, 3.03, 16.44], [5.99, 4.97, 16.49], [9.97, 7.98, 18.03], [10.98, 5.0, 18.03], [4.0, 6.0, 18.07], [7.0, 6.98, 18.07], [8.0, 4.0, 18.06], [11.97, 6.99, 19.62], [7.99, 8.97, 19.61], [8.98, 5.99, 19.63], [9.98, 3.0, 19.62], [6.0, 4.98, 19.63], [9.98, 7.98, 21.18], [10.97, 4.99, 21.19], [8.98, 10.96, 21.19], [6.98, 6.98, 21.23], [7.99, 3.98, 21.23], [11.96, 6.99, 22.77], [7.98, 8.95, 22.76], [4.99, 7.97, 22.77], [8.94, 5.97, 22.78], [6.02, 4.99, 22.79], [2.37, 2.54, 12.61]], "top_of_the_easiest_route_A": [[8.54, 0.08, 0.0], [5.4, 1.92, 0.0], [1.43, -0.25, 0.39], [2.55, 2.24, 0.39], [3.64, 0.35, 1.73], [5.33, -3.34, 1.73], [6.58, -0.43, 1.92], [7.37, 2.43, 1.92], [4.48, 3.49, 1.95], [4.99, 2.98, 24.25], [3.92, 5.87, 24.27], [6.05, 0.1, 24.27], [3.14, -1.15, 24.47], [1.84, 2.14, 24.47], [3.74, 1.05, 25.81], [1.25, -0.07, 25.81], [13.52, 5.06, 0.0], [10.38, 6.9, 0.0], [6.41, 4.73, 0.39], [7.53, 7.23, 0.39], [8.62, 5.33, 1.73], [10.31, 1.65, 1.73], [11.56, 4.55, 1.92], [12.35, 7.41, 1.92], [9.46, 8.47, 1.95], [9.97, 7.96, 24.25], [8.91, 10.85, 24.27], [11.03, 5.08, 24.27], [8.13, 3.83, 24.47], [6.83, 7.12, 24.47], [8.72, 6.03, 25.81], [6.23, 4.91, 25.81], [1.54, -0.47, 3.41], [2.52, 2.44, 3.42], [4.52, -1.5, 3.42], [5.49, 1.49, 3.43], [8.52, 0.49, 3.43], [5.54, -3.5, 4.96], [3.56, 0.47, 4.97], [7.54, 2.47, 5.0], [6.55, -0.52, 5.0], [4.56, 3.47, 5.02], [1.59, -0.52, 6.57], [4.58, -1.52, 6.56], [2.59, 2.46, 6.6], [5.58, 1.47, 6.58], [8.58, 0.47, 6.58], [0.64, 1.46, 8.17], [3.62, 0.46, 8.15], [2.62, -2.54, 8.13], [6.62, -0.53, 8.15], [4.62, 3.44, 8.17], [1.65, -0.53, 9.72], [4.67, -1.55, 9.69], [5.68, 1.47, 9.73], [2.68, 2.44, 9.82], [8.66, 0.44, 9.73], [0.75, 1.47, 11.35], [2.72, -2.54, 11.16], [3.79, 0.32, 11.24], [4.73, 3.35, 11.36], [6.59, -0.46, 11.33], [1.62, -0.51, 12.81], [4.52, -1.9, 13.11], [6.46, 1.99, 13.29], [3.35, 1.77, 13.11], [5.78, -0.02, 14.71], [4.67, 3.18, 14.8], [1.61, 1.93, 14.9], [-1.26, 1.15, 15.02], [2.88, -0.94, 14.98], [6.74, 2.0, 16.46], [3.83, 1.06, 16.4], [2.84, 4.02, 16.55], [4.83, -1.93, 16.45], [0.82, 0.01, 16.48], [4.83, 3.02, 18.04], [5.84, 0.03, 18.01], [-1.13, 1.03, 18.05], [1.85, 2.01, 18.04], [2.86, -0.97, 18.05], [6.87, 2.01, 19.62], [2.88, 4.01, 19.64], [3.87, 1.02, 19.6], [4.88, -1.96, 19.62], [0.9, 0.02, 19.63], [4.91, 3.0, 21.18], [5.9, 0.02, 21.18], [3.92, 5.99, 21.2], [1.91, 2.01, 21.22], [2.93, -0.99, 21.22], [6.94, 2.02, 22.77], [2.96, 3.97, 22.78], [-0.03, 2.99, 22.77], [3.91, 0.99, 22.78], [1.0, 0.01, 22.78], [6.52, 4.51, 3.41], [7.51, 7.42, 3.41], [9.5, 3.48, 3.43], [10.48, 6.47, 3.43], [13.5, 5.47, 3.43], [10.53, 1.49, 4.97], [8.54, 5.45, 4.97], [12.52, 7.45, 5.0], [11.54, 4.46, 5.01], [9.54, 8.45, 5.01], [6.58, 4.46, 6.57], [9.57, 3.45, 6.59], [7.58, 7.45, 6.56], [10.56, 6.45, 6.59], [13.55, 5.44, 6.58], [5.61, 6.43, 8.12], [8.61, 5.44, 8.15], [7.61, 2.46, 8.14], [11.59, 4.44, 8.19], [9.6, 8.43, 8.16], [6.63, 4.47, 9.74], [9.65, 3.43, 9.77], [10.62, 6.41, 9.75], [7.65, 7.46, 9.7], [13.61, 5.38, 9.75], [5.66, 6.5, 11.18], [7.71, 2.5, 11.19], [8.6, 5.42, 11.3], [9.7, 8.31, 11.33], [11.57, 4.45, 11.45], [7.59, 7.65, 12.78], [8.73, 10.25, 12.74], [6.54, 4.85, 12.99], [9.44, 3.16, 13.1], [11.72, 6.87, 13.44], [9.37, 5.71, 13.83], [11.82, 4.34, 14.07], [9.69, 8.22, 14.75], [6.8, 6.9, 14.98], [3.87, 6.07, 15.02], [7.72, 3.97, 15.05], [11.77, 6.96, 16.39], [8.82, 6.04, 16.52], [7.79, 9.01, 16.44], [9.83, 3.09, 16.44], [5.81, 5.01, 16.51], [9.84, 8.01, 18.01], [10.83, 5.02, 18.04], [3.86, 6.03, 18.07], [6.86, 7.01, 18.07], [7.84, 4.01, 18.08], [11.85, 7.01, 19.61], [7.88, 8.98, 19.61], [8.87, 6.01, 19.65], [9.86, 3.01, 19.62], [5.88, 5.0, 19.64], [9.89, 7.99, 21.18], [10.89, 5.0, 21.19], [8.89, 10.97, 21.18], [6.9, 7.0, 21.23], [7.91, 4.0, 21.24], [11.92, 7.0, 22.76], [7.94, 8.95, 22.77], [4.95, 7.97, 22.78], [8.89, 5.98, 22.8], [5.98, 4.99, 22.79], [3.82, 5.38, 12.57]]}, "run_times": ["search for forms and paths on the learned potential PET-OMAD, 14 runs (163 to 165 atoms): 3 to 311 s each on 8 vCPUs (AMD EPYC, Intel Xeon).", "search for forms and paths on the learned potential PET-OMAD, 2 runs (163 to 165 atoms): 1,820 to 2,060 s each on 16 vCPUs (AMD EPYC).", "force constants on the learned potential PET-OMAD, from which DFT's optimiser starts, 21 runs (163 to 165 atoms): 26 to 139 s each on 8 vCPUs (AMD EPYC, Intel Xeon).", "r²SCAN relaxations of forms, paths and saddles in the DFT code, 23 runs (163 to 165 atoms): 10 to 212 s each on one H100.", "r²SCAN single point, with a search for lower electronic states, in the DFT code, 25 runs (127 to 165 atoms): 35 to 61 s each on one H100.", "PBEsol stresses of the perfect crystal, for its lattice, in the DFT code (1 atoms): 5 s on 16 vCPUs (AMD EPYC).", "PBEsol single point, with a search for lower electronic states, in the DFT code, 16 runs (127 to 165 atoms): 24 to 34 s each on one H100.", "RPBE stresses of the perfect crystal, for its lattice, in the DFT code (1 atoms): 4 s on 16 vCPUs (AMD EPYC).", "RPBE single point, with a search for lower electronic states, in the DFT code, 16 runs (127 to 165 atoms): 14 to 34 s each on one H100.", "r²SCAN single point, with a search for lower electronic states, in the DFT code (164 atoms): 46 s on one H200.", "search for forms and paths on the learned potential PET-MAD, 25 runs (127 to 129 atoms): 2 to 1,123 s each on 8 vCPUs (AMD EPYC, AMD EPYC 9755, Intel Xeon).", "r²SCAN relaxations of forms, paths and saddles in the DFT code, 29 runs (127 to 129 atoms): 43 to 10,840 s each on 8 vCPUs (AMD EPYC, AMD EPYC 9755, Intel Xeon, Intel Xeon 6975P-C).", "r²SCAN single point, with a search for lower electronic states, in the DFT code (128 atoms): 265 s on 16 vCPUs (AMD EPYC).", "PBEsol single point, with a search for lower electronic states, in the DFT code (128 atoms): 26 s on one H200.", "RPBE single point, with a search for lower electronic states, in the DFT code (128 atoms): 15 s on one H200."]}